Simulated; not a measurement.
{"property": "adsorption energy beyond DFT", "adsorbate": "AlCl3", "adsorbate_name": "aluminium trichloride", "adsorbate_formula": "AlCl3", "surface": "graphite(0001)", "series": ["Adsorption of AlCl3 on layered materials, changing the material"], "definition": "The energy of the slab with one adsorbate, less those of the relaxed clean slab and the free adsorbate, so that a negative one means binding. It has no zero-point, thermal or spin–orbit term.", "slab": "The slab was cut from the bulk crystal, with 3 sheets. The lowest 2 are held. Its cell has 150 C, and one adsorbate on one side, which is 0.77 per nm².", "structures": "A value beyond DFT is from single points on r²SCAN+rVV10's lattice and structures, and not at its own minimum. The structure with the adsorbate is the lowest found in which it stays whole, from poses that learned potentials proposed. No atom of it is within bonding distance of the surface, and it has no ordinary hydrogen bond.", "methods": {"RPA": "Exact exchange and the RPA's correlation on PBEsol's orbitals, with PAW, cutoffs of 570 eV for the orbitals and 200 eV for the response, and the DFT code's own corrections for that cutoff and for the mesh. It takes the whole slab, without spin, in a cell 22 Å high, with a shifted 2×2 mesh, and the free adsorbate in a box. The slab has Fermi–Dirac smearing of 0.1 eV.", "the functionals": "Plane-wave PAW DFT, with a dipole correction and Gaussian smearing of 0.2 eV, extrapolated to none. r²SCAN+rVV10 relaxed the slabs at a cutoff of 570 eV with a shifted 3×3 mesh. rev-vdW-DF2 and RPBE-D3 are self-consistent single points on those structures, at 510 eV. D3 is the dftd3 library's, with zero damping for RPBE. The free adsorbate is in a box, at Γ with 0.01 eV of smearing. The DFT code's cutoffs are the middle of a smooth edge, and its single points have its search for lower electronic states. The slab's runs have no spin."}, "known_errors": {"beyond DFT": "This sort of face and adsorbate is unchecked against measurements. Against 7 measured energies of small molecules on graphite, RPA erred by 0.07 eV (24%) on average, nearly all by binding too weakly, which met our marks; r²SCAN+rVV10 erred by 0.01 eV (4%) in the same cases. In tests of convergence alone, a finer mesh or a higher response cutoff moved the RPA by 0.01 eV (1%) on average.", "the functionals": "Against 9 measured energies of hydrocarbons, N₂ and CO on graphite or graphene, r²SCAN+rVV10 passed our check. It missed them by 0.01 eV on average (3% of their mean), and changes between like cases by 0.02 eV (7%). The other methods' errors in the energies were 6% in rev-vdW-DF2 and 6% in RPBE-D3. None of those adsorbates had Al or Cl, so this case counts as unchecked. In 76 adsorptions of molecules on silicon and, less often, its oxide and nitride, mostly weak ones, the mean differences from our values corrected to CCSD(T) were 8% (0.05 eV) for r²SCAN+rVV10, 10% for rev-vdW-DF2, 12% for ωB97M-V, 15% for RPBE-D3 and 17% for HSE06-D3. In 70 random cases, two searches that were at least as thorough as this one differed by over 0.05 eV in five (by up to 1.2 eV, or about 50%), and in a sixth only one of them found a minimum with the molecule whole. So a lower structure is missed in a few per cent or more. In 25 cases, 1.3 to 2 times the area moved the energy by 0.02 eV on average (1%), and 0.19 at most. In 27 cases on nine crystalline faces, a slab half as thick again moved it by 0.01 eV on average (1%) and 0.08 at most, but on rutile TiO₂(110) the thickness moved it by up to 0.3 eV (12%)."}, "notes": ["The energies count from a single molecule, but its vapour can be largely dimers or larger clusters, from which it would bind less strongly."], "adsorption_energy_eV": {"RPA": -0.46, "r²SCAN+rVV10": -0.57, "rev-vdW-DF2": -0.52, "RPBE-D3": -0.52}, "agreement": "All the methods agree on the sign.", "structure": {"about": "In Å, from the slab's nearest atom, with z along the outward normal.", "cell_ang": [[12.274, 0.0, 0.0], [-6.137, 10.629, 0.0], [0.0, 0.0, 28.0]], "adsorbate": ["Al 0.01 0.02 2.93", "Cl 0.00 -2.04 3.20", "Cl -1.77 1.07 3.19", "Cl 1.81 1.05 3.19"], "nearest_atoms_of_the_slab": ["C 0.00 0.00 0.00", "C 0.00 1.42 -0.04", "C 1.23 -0.71 -0.03", "C -1.23 -0.71 -0.03", "C 2.45 1.42 -0.07", "C -2.46 1.42 -0.07", "C 0.00 -2.84 -0.06", "C -1.23 2.13 -0.06", "C 1.23 2.13 -0.06", "C 2.46 0.00 -0.06", "C -1.23 -2.13 -0.05", "C 1.23 -2.13 -0.05", "C -2.46 0.00 -0.06"]}, "run_times": ["the RPA on PBEsol's orbitals, in the DFT code (154 atoms): 285 s on one H100.", "the RPA on PBEsol's orbitals, in the DFT code (150 atoms): 235 s on one H200.", "the RPA on PBEsol's orbitals, for the free adsorbate, in the DFT code (4 atoms): 21 s on one H100."]}